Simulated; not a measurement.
{"formula": "Cu2CdGeSe4", "space_group": "I-42m", "property": "lattice thermal conductivity", "of": {"temperature_K": 600}, "method": {"name": "the phonons' Boltzmann equation with three-phonon, four-phonon and isotope scattering, and wave-like tunnelling between branches, on forces from r²SCAN", "program": "The DFT code, phono3py 4.13 and FourPhonon 1.3, with our own scripts for the force constants", "known_error": "In our tests near 300 K, some in PBEsol, crystals that were too anharmonic for this method or had imaginary modes came out at 0.3 to 4 times the measured value."}, "notes": ["The crystal is taken as perfectly ordered, and any mixing of its elements on one kind of site, as in a solid solution, would usually lower the conductivity, and greatly if their masses differ widely.", "Wavevectors q are in the reciprocal axes of the conventional cell.", "The remaining notes are on the crystal's structure and ground state.", "r²SCAN puts Cu's and Ag's filled d levels too high, so such a compound's gap is typically 0.6 to 1.1 eV too narrow, and can close."], "caution": "Some of these results are doubtful; see the notes after them.", "structure": {"cell": {"a": 5.774, "c": 11.083}, "sites": [["Cu", "4d", 0, 0.5, 0.25], ["Cd", "2a", 0, 0, 0], ["Ge", "2b", 0, 0, 0.5], ["Se", "8i", 0.2306, 0.2306, 0.3647]], "relaxed_in": "r²SCAN", "starting_structure": "a calculated one from the Materials Project"}, "values": {"conductivity_W_per_m_K": null}, "ground_state": {"method": "r²SCAN", "program": "dft", "energy_above_hull_meV_per_atom": 3, "magnetic_order": "none"}, "notes_on_the_results": {"notes": ["The conductivity isn't settled at 600 K, since in displacements as large as thermal motion's the cubic forces are 31.5% of the harmonic ones, and we trust this perturbation theory only up to 30%. The fitted force constants give no imaginary phonon.", "Its phonons' widths are on average 9.5% of their frequencies, where we trust this perturbation theory only up to 8%. The solution itself came to 1.79 W/(m K), as a mean over directions. That and the figures below may be far off, and count as no values. In our tests, crystals that were too anharmonic mostly came out at 0.4 to 0.9 times their measured conductivities, but CuI at 4 times. The force constants were fitted to the forces in 140 randomly displaced supercells, without the long-range forces of Born charges, for which the crystal's gap in r²SCAN is too narrow.", "By direction, the solution came to 1.86 W/(m K) in the plane of a and b, and 1.63 along c.", "The heat capacity is 1.77 MJ/(m³ K). In displacements as large as classical thermal motion's, the cubic forces are 31% of the harmonic ones. The strongest bonds set that figure, which says little of a loosely held atom. Over all the modes, most of which carry little heat, the phonons' widths are on average 9.5% of their frequencies. Four-phonon collisions make 30% of the scattering of those that carry the heat.", "Half of the heat is carried by phonons below 26 cm⁻¹, and nine tenths below 69, in a spectrum that reaches 276 and whose widest gap runs from 199 to 246. Half is carried by free paths of over 54 nm, in modes that hold 0.31% of the heat capacity. Half is carried by phonons that are faster than 2.1 km/s, and half by those that live longer than 25 ps. These medians follow whichever modes still carry the heat, so more scattering can raise them.", "By frequency, 27% of the heat is carried below 20 cm⁻¹, and from there, in steps of 10 cm⁻¹, the shares are 29, 20, 9, 3, 3, 3, 1 and 2%, with 4% above 100. By branch, counted from the lowest at each wavevector, the first 6 carry 35, 28, 22, 1, 2 and 3%, and the other 18 together 9%.", "These are the 8 modes with the largest shares of the heat on this mesh of 1,210 wavevectors, each with its number of equivalent wavevectors, its frequency, speed and lifetime, and their joint share: branch 3 at q = (1/11, 0, 0), ×4, 21 cm⁻¹, 3.9 km/s, 64 ps, 7.6%; branch 3 at q = (0, 0, 1/5), ×2, 22 cm⁻¹, 3.7 km/s, 72 ps, 4.6%; branch 1 at q = (1/11, 0, 0), ×4, 13 cm⁻¹, 2.4 km/s, 100 ps, 4.5%; branch 2 at q = (1/11, 0, 0), ×4, 13 cm⁻¹, 2.4 km/s, 82 ps, 3.8%; branch 1 at q = (1/11, 0, 1/5), ×8, 13 cm⁻¹, 1.6 km/s, 100 ps, 3.7%; branch 2 at q = (1/11, 0, 1/5), ×8, 19 cm⁻¹, 2.3 km/s, 42 ps, 3.4%; branch 3 at q = (1/11, 0, 1/5), ×8, 33 cm⁻¹, 3.9 km/s, 14 ps, 3.3%; branch 3 at q = (1/11, 1/11, 0), ×4, 32 cm⁻¹, 4.2 km/s, 26 ps, 3.1%. The modes nearest Γ also stand for the longer waves that the mesh misses, so their shares, and those of the lowest frequencies, depend on the mesh. The four-phonon rates are sampled at random, so the lifetime and share of a mode that is scattered mostly that way can be far off.", "It would be 43% higher without four-phonon scattering, the same with one isotope of each element, and the same by relaxation times, which treat every collision as resisting the flow. Tunnelling between modes gives 9% of it, or 0.16 W/(m K), which is left out of the shares of the heat above. Tunnelling isn't calculated again for any figure in grains, with one isotope or without four-phonon scattering. Our own correction for the longest sound waves, which phono3py's mesh samples poorly, gives 16% of the conductivity. In grains of 100 nm, whose walls scatter every phonon, it is 1.12 W/(m K), or 63% as much.", "At 600 K its phonons are strongly damped. Heat then also shifts their frequencies, which is left out, and can change the value by a third or more.", "A separate calculation of its harmonic spectrum, by frozen waves, found no imaginary mode at its own wavevectors.", "The remaining notes are on the crystal's structure and ground state.", "Learned potentials relaxed some other structures of this formula and put them higher, and DFT didn't calculate them, so one may still be lower."]}, "run_times": {"this_property": ["Drawing of randomly displaced supercells: 1 s on 4 vCPUs (AMD EPYC).", "r²SCAN single point, 80 runs: from 14 s (32 atoms, 12 k-points) to 54 s (40 atoms, 12 k-points) on 16 vCPUs, summing to 37 min.", "r²SCAN single point, 64 runs: from 18 s (24 atoms, 9 k-points) to 2.2 min (40 atoms, 6 k-points) on 4 vCPUs, summing to 52 min.", "phono3py and FourPhonon, phonon Boltzmann transport with three-phonon scattering and randomly sampled four-phonon processes, after a fit of force constants to given forces (8 atoms, 1,210 three-phonon q-points): 86 s on 16 vCPUs (AMD EPYC).", "Together these used 14 vCPU-hours."]}}